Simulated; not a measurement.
{"formula": "Na3VF6", "space_group": "P2_1/c", "property": "lattice thermal conductivity", "of": {"temperature_K": 300}, "method": {"name": "the phonons' Boltzmann equation with three-phonon, four-phonon and isotope scattering but none by spins, and wave-like tunnelling between branches, on forces from r²SCAN+U", "program": "The DFT code, phono3py 4.13 and FourPhonon 1.3, with our own scripts for the force constants", "known_error": "In our tests near 300 K, some in PBEsol, crystals that were too anharmonic for this method or had imaginary modes came out at 0.3 to 4 times the measured value."}, "notes": ["The forces are those of the ferromagnetic state that was calculated, at 0 K. Heat that the spins carry is left out, and so is their scattering of phonons. That scattering would lower the lattice's part, above all where the spins are disordered. In our test at 300 K, MnF₂, MnO and MnTe, and NiO and Fe₂O₃ with a U, came out at 0.7 to 1.4 times their measured conductivities, but Cr₂O₃ at 3.4 times.", "An element's sites are numbered in the order in which the structure lists them.", "Wavevectors q are in the reciprocal axes of the conventional cell.", "The remaining notes are on the crystal's structure and ground state.", "In our tests on five chlorides and bromides, the gap in r²SCAN with a U was up to 1.5 eV too narrow. We have tested no fluoride, whose gap may be several eV too narrow.", "r²SCAN+U can choose the wrong magnetic order, or give one to a crystal that really has none."], "caution": "Some of these results are doubtful; see the notes after them.", "structure": {"cell": {"a": 5.454, "b": 5.729, "c": 9.534, "beta": 124.1}, "sites": [["Na", "2a", 0, 0, 0], ["Na", "4e", 0.2225, 0.0635, 0.7443], ["V", "2d", 0.5, 0, 0.5], ["F", "4e", 0.1553, 0.18, 0.4443], ["F", "4e", 0.2563, 0.7199, 0.4257], ["F", "4e", 0.3956, 0.0584, 0.2711]], "relaxed_in": "r²SCAN+U (U = 1 eV on V)", "starting_structure": "a calculated one from the Materials Project"}, "values": {"conductivity_W_per_m_K": null}, "ground_state": {"method": "r²SCAN+U", "program": "dft", "energy_above_hull_meV_per_atom": 0, "magnetic_order": "ferromagnetic", "kind_of_order_is_decided_in_this_method": false}, "notes_on_the_results": {"notes": ["The conductivity isn't settled, since at 300 K the calculated widths of its phonons are on average 8.9% of their frequencies, and we trust this perturbation theory only up to 8%. The fitted force constants give no imaginary phonon.", "The solution itself came to 1.39 W/(m K), as a mean over directions. That and the figures below may be far off, and count as no values. In our tests, crystals that were too anharmonic mostly came out at 0.4 to 0.9 times their measured conductivities, but CuI at 4 times. The force constants were fitted to the forces in 70 randomly displaced supercells, with Born charges found by perturbation theory with PBEsol+U, on the crystal as relaxed in that, with a U of 2.4 eV on V.", "By direction, the solution came to 1.37 W/(m K) along a, 1.38 along b and 1.40 along c.", "The heat capacity is 2.92 MJ/(m³ K). In displacements as large as classical thermal motion's, the cubic forces are 23% of the harmonic ones. The strongest bonds set that figure, which says little of a loosely held atom. Over all the modes, most of which carry little heat, the phonons' widths are on average 8.9% of their frequencies. Four-phonon collisions make 20% of the scattering of those that carry the heat.", "Half of the heat is carried by phonons below 50 cm⁻¹, and nine tenths below 308, in a spectrum that reaches 597 and whose widest gap runs from 420 to 476. Half is carried by free paths of over 6.3 nm, in modes that hold 0.60% of the heat capacity. Half is carried by phonons that are faster than 2.6 km/s, and half by those that live longer than 2.0 ps. These medians follow whichever modes still carry the heat, so more scattering can raise them.", "By frequency, in steps of 50 cm⁻¹ from zero, the shares of the heat are 50, 19, 8, 5, 5, 3, 2, 3 and 0%, with 5% above 450. By branch, counted from the lowest at each wavevector, the first 6 carry 27, 20, 16, 2, 1 and 1%, and the other 54 together 32%.", "These are the 8 modes with the largest shares of the heat on this mesh of 315 wavevectors, each with its number of equivalent wavevectors, its frequency, speed and lifetime, and their joint share: branch 3 at q = (1/9, 0, −1/5), ×2, 39 cm⁻¹, 4.9 km/s, 6.8 ps, 4.0%; branch 1 at q = (0, 0, 1/5), ×2, 21 cm⁻¹, 2.8 km/s, 16 ps, 3.4%; branch 1 at q = (1/9, 0, −1/5), ×2, 19 cm⁻¹, 2.8 km/s, 17 ps, 3.4%; branch 1 at q = (1/9, 1/7, 0), ×4, 34 cm⁻¹, 2.8 km/s, 7.2 ps, 2.6%; branch 3 at q = (0, 1/7, 0), ×2, 46 cm⁻¹, 5.3 km/s, 2.7 ps, 2.3%; branch 1 at q = (1/9, 1/7, −1/5), ×4, 29 cm⁻¹, 2.6 km/s, 7.1 ps, 2.2%; branch 1 at q = (0, 1/7, 0), ×2, 24 cm⁻¹, 2.7 km/s, 10 ps, 2.1%; branch 3 at q = (0, 0, 1/5), ×2, 42 cm⁻¹, 4.9 km/s, 3.5 ps, 2.1%. The modes nearest Γ also stand for the longer waves that the mesh misses, so their shares, and those of the lowest frequencies, depend on the mesh. The four-phonon rates are sampled at random, so the lifetime and share of a mode that is scattered mostly that way can be far off.", "It would be 17% higher without four-phonon scattering, the same with one isotope of each element, and the same by relaxation times. Tunnelling between modes gives 47% of it, or 0.66 W/(m K), which is left out of the shares of the heat above. Our own correction for the longest sound waves, which phono3py's mesh samples poorly, gives 9% of the conductivity. In grains of 100 nm, whose walls scatter every phonon, it is 1.31 W/(m K), or 94% as much. That includes 0.66 W/(m K) of tunnelling, which was calculated again with the walls' scattering added to the modes' widths. Of the heat in those grains, tunnelling aside, half is carried below 58 cm⁻¹ and nine tenths below 330, and the lowest three branches carry 59%. With tunnelling, the conductivity within such a grain is 1.29 W/(m K) along a, 1.32 along b and 1.29 along c. Tunnelling isn't calculated again for the mean values without four-phonon scattering and with one isotope of each element, but is held at 0.66 W/(m K).", "By the fitted force constants, the lowest optical mode at Γ is 73 cm⁻¹, with 59% of its kinetic energy on F (30% on F1 and 25% on F2), 21% on Na (16% on Na2) and 20% on V; and the lowest mode of the waves that double the cell, at q = (1/2, 0, 0), is 45 cm⁻¹, with 77% of its kinetic energy on F (45% on F1 and 16% on F3) and 23% on Na (18% on Na2). A mode can be low because its atoms are heavy, so these shares needn't show which atom is held most loosely.", "At 300 K its phonons are strongly damped. Heat then also shifts their frequencies, which is left out, and can change the value by a third or more.", "A separate calculation of its harmonic spectrum, by frozen waves, found no imaginary mode at its own wavevectors.", "The remaining notes are on the crystal's structure and ground state.", "The magnetic order is undecided, since the lowest states are too close to rank with confidence."]}, "run_times": {"this_property": ["Drawing of randomly displaced supercells: 2 s on 4 vCPUs (Intel Xeon).", "r²SCAN+U single point, 73 runs (spin-polarised): from 36 s (60 atoms, 6 k-points) to 7.5 min (100 atoms, 2×2×2 k-mesh) on 16 vCPUs (AMD EPYC), summing to 2.4 h.", "r²SCAN+U single point (100 atoms, 6 k-points, spin-polarised): 3.2 min on 32 vCPUs (AMD EPYC).", "PBEsol+U single point, 4 runs (20 atoms, spin-polarised): from 9 s (24 k-points, light settings) to 16 s (36 k-points) on 4 vCPUs (AMD EPYC), summing to 45 s.", "PBEsol+U single point (20 atoms, 150 k-points, spin-polarised): 16 s on 16 vCPUs (AMD EPYC).", "PBEsol+U search for the lowest filling of the orbitals, 2 runs (20 atoms, 12 k-points, spin-polarised, light settings): 8 to 81 s each on 4 vCPUs (AMD EPYC).", "PBEsol+U relaxation (20 atoms, 36 k-points, spin-polarised, 5 steps): 13 s on 16 vCPUs (AMD EPYC).", "PBEsol+U single point with band energies, 2 runs (20 atoms, 150 k-points, spin-polarised): 17 s (bands at 36 k-points) and 24 s (bands at 97 k-points) on 16 vCPUs (AMD EPYC).", "PBEsol+U DFPT permittivity and Born charges with their ground state (20 atoms, 75 k-points, further k-points of its own for the field's response, spin-polarised): 2.4 min on 16 vCPUs (AMD EPYC).", "phono3py and FourPhonon, phonon Boltzmann transport with three-phonon scattering and randomly sampled four-phonon processes, after a fit of force constants to given forces (20 atoms, 315 three-phonon q-points): 6.2 min on 16 vCPUs (AMD EPYC).", "Together these used 44 vCPU-hours."]}}